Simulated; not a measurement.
{"fragment": "CH3", "formula": "CH3", "covered_by": "tmm*, 3 in the cell, or 2.2 a nm²", "abbreviations": {"tmm": "trimethylenemethane, C4H6"}, "face": "Ru(10-15)", "about": "Part of a network of reactions for the thermal atomic layer deposition of Ru on itself. The slab was cut from the crystal at rev-vdW-DF2's lattice (a = 2.711, c = 4.276 Å), and is 7.2 Å thick, with its lowest 50% of atoms held. It has narrow (0001) terraces, between steps of both close-packed sorts. In rev-vdW-DF2's tests of this slab with Cl, CO and an adatom, a finer k-mesh than the energies' moved an energy of adsorption by up to 0.01 eV (0.6%), a wider cell (where the site was the same) by 0.01 eV (0.6%), and more held layers by 0.13 eV (7.0%), where the percentages are of those energies' mean size.", "method": "Plane-wave PAW DFT in our DFT code. rev-vdW-DF2 made the structures and vibrations, from starts that learned potentials proposed, and r²SCAN+rVV10, optB88-vdW and RPBE are single points on those structures. optB88-vdW is close kin to rev-vdW-DF2, so their agreement shows little. RPBE has no dispersion, so it binds large fragments too weakly, to the slab and to each other. A star marks what is adsorbed. Energies are electronic, with no zero-point energy unless they say so. PET-MAD ran with D3 dispersion. The slab is Ru80, with its lowest 40 atoms held, in a cell of 1.35 nm² by 22.5 Å, with a dipole correction. Its k-mesh is 2×2 shifted for structures and 3×3 for energies, which are extrapolated from a Gaussian smearing of 0.2 eV. Each energy had a search for lower electronic states. rev-vdW-DF2's also tested for a magnet, and the other methods have spin only where it found one. In a bond or a structure the slab's atoms are marked (s) and the layer's (l), and z is from the slab's highest atom under the layer alone. Atoms count as bonded within 1.22 times the sum of their covalent radii plus 0.1 Å, and hollows of different stacking aren't told apart. Wavenumbers are with the slab held still, so by the reduced mass the stretch of a bond to one of its atoms is too low, by up to about half where that atom is much the lighter. The layer is held still too, so the stretch of a heavy atom's bond to one of its light atoms can be several times too low. The layer's copies are spectators, and whatever the equation names is added to them. Every structure has that same count, which stay whole on the slab but are arranged anew, and its energy is taken against the layer alone, as its own search arranged it, which needn't be the lowest way. What is added can squeeze the spectators into the rest of a small cell, which can cost more than on a wide face at this coverage. Only a metal atom that is added, bare or in a complex, may bond to spectators, and not if one of its ligands is their like. Any other bond to one counts as another species, and so as another step. Whether such a layer would form, or last at a process's temperature, isn't tested here.", "the_layer_alone_in_rev-vdW-DF2": {"copies_by_their_bonds": {"C to 1 Ru (×4)": 2, "C to 1 Ru (×3)": 1}}, "known_errors": ["Against 9 binding energies of H, O and small molecules on Ru, Rh and Ir, derived from measurements, the mean absolute error was 0.33 eV (29% of the mean size) in rev-vdW-DF2, 0.49 (43%) in r²SCAN+rVV10, 0.33 (29%) in optB88-vdW and 0.29 (25%) in RPBE. In rev-vdW-DF2, all of them were too strong. RPBE's error is mostly that of NH₃ and two alkanes, which it binds too weakly or not at all. In rev-vdW-DF2, 7 differences between them of over 0.2 eV (0.61 on average) were 25% off, and 100% had the right sign. So rev-vdW-DF2 missed our pass mark (0.2 eV and 25%, with differences under 50% off and 85% right in sign). Trends between faces are barely tested. No measured case had a halogen, a precursor or a large ligand, or was on Mo or a compound.", "That check is of clean faces. Among spectators only two values were checked, water's binding among O on Ru and CO's barrier to burning among O on Rh (with 0.44 of a layer, against the measured 0.5), and the mean absolute error was 0.18 eV (20% of the mean size) in rev-vdW-DF2, 0.33 (37%) in r²SCAN+rVV10, 0.18 (21%) in optB88-vdW and 0.27 (30%) in RPBE. These are too few for a pass.", "A lower arrangement may exist. A fragment that is no step's reactant has seldom had such a start.", "Of 161 random states and tops on covered faces, a search twice as long from another seed found one lower by over 0.1 eV for 29 (18%), by 1.12 eV at most, and only a higher one for 25. It found one for 1 of the 2 that had none.", "In 14 random cases with no spin in the narrower cells, VASP's r²SCAN+rVV10 gave the saddles' heights over their two ends within 0.008 eV of this program's on average (1.0% of their mean size), and 0.04 eV at worst."], "search": "The learned potential PET-MAD relaxed 64 starts, and then 48 changes to the lowest. Some were set aside, as it bonded to a spectator (8 starts); a spectator broke up (6 starts). Another learned potential relaxed the lowest again. DFT relaxed 5 of the proposed structures.", "reaction": "CH3(g) → CH3*", "its_energy_eV": {"covered": {"rev-vdW-DF2": -2.44, "r²SCAN+rVV10": -2.39, "optB88-vdW": -2.37, "RPBE": -1.86, "range": "0.58 eV, 26% of their mean size (0.07 eV without RPBE)", "signs": "agree"}, "clean": {"rev-vdW-DF2": -2.63, "r²SCAN+rVV10": -2.6, "optB88-vdW": -2.55, "RPBE": -2.11}}, "rise_from_the_clean_face_eV": {"rev-vdW-DF2": 0.19, "r²SCAN+rVV10": 0.21, "optB88-vdW": 0.18, "RPBE": 0.25, "range": "0.07 eV, 34% of their mean size (0.03 eV without RPBE)", "signs": "agree"}, "in_rev-vdW-DF2": {"bonded": "C to 2 Ru; H to 1 Ru", "bonded_on_the_clean_face": "C to 2 Ru; H to 1 Ru", "bonds_to_the_slab_Å": {"C1–Ru(s)": [2.16, 2.33], "H2–Ru(s)": [2.01]}, "own_bonds_Å": {"C1–H2": 1.14, "C1–H3": 1.1, "C1–H4": 1.1}, "bader_charge_e": -0.3, "bader_charges_e": {"C1": -0.33, "H2": -0.02, "H3": 0.03, "H4": 0.02}, "work_function_eV": {"the_layer_alone": 4.24, "with_it": 4.15}, "wavenumbers_cm-1": "79 196 222 406 557 600 1203 1271 1391 2520 2916 2994", "to_the_nearest_spectators_Å": ["H2–H(l) 2.61", "H4–H(l) 2.80", "H3–H(l) 4.12"], "structure_Å": "C1 0.00 0.00 1.79; H2 -0.03 1.13 1.95; H3 0.90 -0.31 2.34; H4 -0.91 -0.38 2.28; Ru(s) -0.23 1.45 -0.02; Ru(s) 0.09 -1.22 0.01; H(l) 0.82 3.58 2.30; H(l) -3.30 -1.46 1.30; H(l) 4.66 1.29 1.82"}, "run_times": ["a search for a fragment's layers with the learned potential PET-MAD (160 atoms): 4,257 s on 16 vCPUs (AMD EPYC).", "anneals by molecular dynamics, and relaxations with a learned potential, and not DFT (110 atoms): 30 s on one shared H100.", "relaxations with a learned potential, and not DFT, 2 runs (110 to 114 atoms): 1 to 2 s each on one shared H100.", "rev-vdW-DF2 relaxation of a slab in our DFT code, 10 runs (110 to 114 atoms): 93 to 416 s each on 16 vCPUs (AMD EPYC, Intel Xeon).", "rev-vdW-DF2 single point on a slab in our DFT code, with a search for lower electronic states, 6 runs (110 to 114 atoms): 48 to 765 s each on 16 vCPUs (AMD EPYC, Intel Xeon).", "a search for a fragment's poses with the learned potential PET-MAD (84 atoms): 162 s on 16 vCPUs (Intel Xeon).", "a search for a fragment's poses among spectators with the learned potential PET-MAD (114 atoms): 873 s on 16 vCPUs (Intel Xeon).", "r²SCAN+rVV10 single point on a slab in our DFT code, with a search for lower electronic states, 3 runs (110 to 114 atoms): 214 to 610 s each on 16 vCPUs (AMD EPYC, Intel Xeon).", "optB88-vdW single point on a slab in our DFT code, with a search for lower electronic states, 3 runs (110 to 114 atoms): 61 to 98 s each on 16 vCPUs (AMD EPYC).", "RPBE single point on a slab in our DFT code, with a search for lower electronic states, 3 runs (110 to 114 atoms): 63 to 167 s each on 16 vCPUs (AMD EPYC, Intel Xeon).", "rev-vdW-DF2 force constants of an adsorbate by finite differences in our DFT code (114 atoms): 707 s on 16 vCPUs (Intel Xeon)."]}